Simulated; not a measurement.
{"formula": "SrZrO3", "space_group": "Imma", "property": "Seebeck coefficient against doping and temperature", "of": {"carriers": "holes"}, "method": {"name": "Boltzmann equation at a constant relaxation time, on HSE06's bands with spin–orbit coupling, as our own script fitted them to its levels and r²SCAN's", "program": "The DFT code and BoltzTraP2 26.3.1", "known_error": "In our only tests with gaps over 1 eV in r²SCAN, on three oxides and TiCoSb, whose gaps reach 2.2 eV, it fell short of all 14 measured coefficients, typically by a third."}, "notes": ["BoltzTraP2 interpolated the bands from 277 k-points that symmetry leaves distinct, and misses further points near the edges by about 1 meV.", "Each mass is that of one parabolic band with as many holes and the same conductivity or Seebeck coefficient.", "The values without an axis are for grains of all orientations side by side.", "While one sign of carrier conducts, the coefficient depends on how the relaxation time changes with energy, and not on its length. The second set of values has scattering in proportion to the density of states, which in doped crystals missed measurements by more, nearly always falling short, and sometimes had the wrong sign.", "Doping only moves the Fermi level in the static crystal's bands, which is crude at 10²¹ per cm³. Phonon drag and polarons are left out, and whether the crystal can be so doped or so heated isn't calculated.", "The remaining notes are on the crystal's structure and ground state.", "The gap in r²SCAN is typically 20 to 30% too narrow, by our tests."], "caution": "Some of these results are doubtful; see the notes after them.", "structure": {"cell": {"a": 5.825, "b": 8.181, "c": 5.843}, "sites": [["Sr", "4e", 0, 0.25, 0.4895], ["Zr", "4a", 0, 0, 0], ["O", "4e", 0, 0.25, 0.9179], ["O", "8g", 0.25, 0.0451, 0.25]], "relaxed_in": "r²SCAN", "starting_structure": "a calculated one from the Materials Project"}, "values": {"net_doping_per_cm3": [1e+18, 1e+19, 1e+20, 1e+21], "seebeck_coefficient_microvolt_per_K": {"300 K": [696, 498, 308, 155], "600 K": [811, 613, 416, 226], "900 K": [863, 665, 467, 272]}, "seebeck_coefficient_with_scattering_by_density_of_states_microvolt_per_K": {"300 K": [594, 396, 204, 68], "600 K": [716, 518, 322, 146], "900 K": [787, 588, 391, 204]}, "seebeck_coefficient_by_axis_microvolt_per_K": {"a": {"300 K": [676, 478, 287, 137], "600 K": [794, 596, 399, 212], "900 K": [852, 654, 456, 263]}, "b": {"300 K": [798, 600, 404, 209], "600 K": [871, 673, 474, 274], "900 K": [911, 713, 514, 316]}, "c": {"300 K": [693, 495, 304, 150], "600 K": [799, 601, 403, 212], "900 K": [844, 645, 447, 251]}}, "conductivity_over_relaxation_time_1e18_per_ohm_m_s": {"300 K": [0.013, 0.13, 1.3, 12], "600 K": [0.011, 0.11, 1.1, 10], "900 K": [0.0091, 0.091, 0.9, 8.7]}, "conductivity_over_relaxation_time_by_axis_1e18_per_ohm_m_s": {"a": {"300 K": [0.018, 0.18, 1.7, 14], "600 K": [0.012, 0.12, 1.2, 11], "900 K": [0.0097, 0.097, 0.97, 9.2]}, "b": {"300 K": [0.004, 0.04, 0.43, 6.0], "600 K": [0.0063, 0.063, 0.64, 6.8], "900 K": [0.0068, 0.068, 0.68, 6.9]}, "c": {"300 K": [0.018, 0.18, 1.7, 16], "600 K": [0.014, 0.14, 1.4, 13], "900 K": [0.011, 0.11, 1.1, 10]}}, "fermi_level_below_the_valence_band_top_eV": {"300 K": [-0.14, -0.08, -0.01, 0.07], "600 K": [-0.35, -0.23, -0.11, 0.02], "900 K": [-0.58, -0.41, -0.23, -0.04]}, "conductivity_mass_in_electron_masses": {"300 K": [2.2, 2.2, 2.2, 2.4], "600 K": [2.6, 2.6, 2.6, 2.7], "900 K": [3.1, 3.1, 3.1, 3.2]}, "seebeck_mass_in_electron_masses": {"300 K": [4.8, 4.8, 5.0, 6.4], "600 K": [5.8, 5.8, 5.9, 6.0], "900 K": [5.8, 5.9, 5.9, 5.9]}, "highest_power_factor_over_relaxation_time_1e10_W_per_m_K2_s": {"300 K": 29, "600 K": 53, "900 K": 65}, "doping_at_that_power_factor_per_cm3": {"300 K": 1e+21, "600 K": 1e+21, "900 K": 1e+21}, "seebeck_coefficient_at_that_power_factor_microvolt_per_K": {"300 K": 155, "600 K": 226, "900 K": 272}, "gap_of_these_bands_eV": 5.13}, "ground_state": {"method": "r²SCAN", "program": "dft", "energy_above_hull_meV_per_atom": 0, "magnetic_order": "none"}, "notes_on_the_results": {"notes": ["The bands are r²SCAN's, corrected by a fit to HSE06's own levels at 56 k-points. Near the edges the fit misses a point that is left out of it by about 4 meV, on average.", "The bands have a gap of 5.13 eV, against a gap of 4.14 eV in r²SCAN with spin–orbit coupling.", "Within 0.3 eV of their top, the valence bands have maxima at the zone-boundary point k = (0, 1, 0) (one valley), at the zone-boundary point k = (0.5, 0, 0.5) (2 valleys, 0.06 eV lower), at Γ (one valley, 0.18 eV lower) and at Γ (one valley, 0.21 eV lower). Here k is in the reciprocal axes of the conventional cell. Valleys with a barrier of under 15 meV between them count as one.", "The highest power factor is sought among the dopings of 10¹⁷ to 10²¹ per cm³ that give the coefficient the carriers' own sign, and leave the Fermi level within 0.5 eV of the gap. At 300, 600 and 900 K it is still rising at one of those limits."]}, "run_times": {"this_property": ["r²SCAN+SOC single point with band energies, 4 runs (10 atoms, 4×4×4 k-mesh): from 12 s (bands at 58 k-points) to 25 s (bands at 107 k-points) on 16 vCPUs (AMD EPYC), summing to 75 s.", "r²SCAN+SOC single point with band energies, 2 runs (10 atoms, 4×4×4 k-mesh): 13 s (bands at 8 k-points) and 13 s (bands at 4 k-points) on 4 vCPUs (AMD EPYC).", "Gaussian-process model of a hybrid's correction to the bands, 3 runs: 2 s each on 4 vCPUs (Intel Xeon), summing to 6 s.", "HSE06+SOC single point with band energies, 2 runs (10 atoms, 3×3×3 k-mesh, light settings): 39 s (bands at 20 k-points) and 59 s (bands at 28 k-points) on 16 vCPUs (AMD EPYC).", "BoltzTraP2, band interpolation and Boltzmann transport (10 atoms, 12 bands, 277 irreducible k-points): 7 s on 4 vCPUs (Intel Xeon).", "BoltzTraP2, band interpolation and search for valleys (10 atoms, 12 bands, 277 irreducible k-points): 4 s on 4 vCPUs (Intel Xeon).", "Together these used 49 vCPU-minutes."]}}